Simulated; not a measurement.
{"formula": "HfPd4Au3", "space_group": "P4/mmm", "property": "electric field gradients and quadrupole couplings", "method": {"name": "r²SCAN", "program": "our DFT code", "known_error": "In our tests on 74 crystals, 83 quadrupole couplings of various elements lay typically 10% from the measured ones, and within 25% four times in five, though small ones can be far off."}, "notes": ["The gradients are for atoms at rest. Vzz is the tensor's principal value of largest size. A coupling is the size of eQVzz/h, for the isotope's tabulated quadrupole moment Q (Stone, IAEA, INDC(NDS)-0833, 2021). A site's number counts its element's sites in the structure's order. The gradients are calculated with harder PAW data than usual, which can change the gradients at elements other than Au by about a tenth.", "Spin–orbit coupling is left out, which can move the gradients at and beside Hf and Au. In our tests it moved some heavy elements' by next to nothing, and Bi's in Bi₂Se₃ by over half.", "The gradient at Pd is what is left of large parts that cancel. In our repeats of gradients over 0.3 × 10²¹ V/m² that passed our other checks, our DFT code's and VASP's sizes differed by over a quarter at 3 of 36 sites of Pd and 12 of 55 of Pt."], "caution": "Some of these results are doubtful; see the notes after them.", "values": {"sites": {"Hf": {"Vzz_1e21_V_per_m2": -2.29, "asymmetry": 0.0, "isotope": "177Hf", "quadrupole_coupling_size_MHz": 187, "highest_NQR_line_MHz": 40.1}, "Pd": {"Vzz_1e21_V_per_m2": -5.21, "asymmetry": 0.13, "isotope": "105Pd", "quadrupole_coupling_size_MHz": 83.2, "highest_NQR_line_MHz": 24.9}}}, "structure": {"cell": {"a": 4.101, "c": 7.772}, "sites": [["Hf", "1a", 0, 0, 0], ["Pd", "4i", 0, 0.5, 0.243], ["Au", "1b", 0, 0, 0.5], ["Au", "1c", 0.5, 0.5, 0], ["Au", "1d", 0.5, 0.5, 0.5]], "relaxed_in": "r²SCAN", "starting_structure": "a guess, made by putting other elements into another crystal's structure, and relaxing or resizing it with learned potentials"}, "ground_state": {"method": "r²SCAN", "program": "our DFT code", "energy_above_hull_meV_per_atom": 0, "magnetic_order": "none"}, "notes_on_the_results": {"notes": ["At Au1, a coarser mesh of k-points changes the gradient by 13%.", "At Au3, a coarser mesh of k-points changes the gradient by 19%.", "By Löwdin's projections, Au1's d orbitals hold 9.79 electrons, and dxy + dx²−y² − (dxz + dyz)/2 − dz² is 0.00, with z along the axis of Vzz; Au2's d orbitals hold 9.59 electrons, and dxy + dx²−y² − (dxz + dyz)/2 − dz² is −0.06, with z along the axis of Vzz; Au3's d orbitals hold 9.74 electrons, and dxy + dx²−y² − (dxz + dyz)/2 − dz² is 0.00, with z along the axis of Vzz. These counts move charge from anions to cations, so they compare only between sites with like neighbours, and to about 0.03 electron. A positive imbalance makes Vzz more positive, but uneven p orbitals, which aren't counted, often outweigh it.", "At Hf and Pd, a coarser mesh of k-points may change the gradient by up to a quarter, or by 0.04 × 10²¹ V/m² where it is small."]}, "run_times": {"this_property": ["Our DFT code, r²SCAN single point with electric field gradients (8 atoms, 3,072 k-points, 800 eV cutoff): 48 s on 16 vCPUs (AMD EPYC).", "Our DFT code, r²SCAN single point with electric field gradients (8 atoms, 1,440 k-points, 800 eV cutoff): 76 s on 4 vCPUs (AMD EPYC).", "Our DFT code, r²SCAN single point (8 atoms, 648 k-points): 24 s on 4 vCPUs (AMD EPYC).", "Together these used 19 vCPU-minutes."]}}